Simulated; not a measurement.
{"formula": "Ag3PO4", "space_group": "P-43n", "property": "relaxed structure and ground state", "method": {"name": "PBEsol", "program": "dft", "in_general": "The crystal is relaxed with density functional theory in a plane-wave PAW code, using PBEsol, a GGA functional, with spin. DFT starts from a learned potential's guess (PET-MAD or PET-OMat) where that lies near the starting structure, and from the starting structure too where the guess goes far. A few collinear magnetic orders are tried wherever a moment survives, and the relaxation keeps the starting symmetry unless such an order lowers it. All this is at 0 K, for perfectly ordered crystals, without zero-point energy, spin–orbit coupling, a Hubbard U or long-range dispersion forces."}, "structure": {"cell": {"a": 5.976}, "sites": [["Ag", "6c", 0.25, 0.5, 0], ["P", "2a", 0, 0, 0], ["O", "8e", 0.1508, 0.1508, 0.1508]], "relaxed_in": "PBEsol", "starting_structure": "a measured one from the Crystallography Open Database", "before_relaxation": {"space_group": "P-43n", "cell": {"a": 6.026}, "sites": [["Ag", "6c", 0.25, 0.5, 0], ["P", "2a", 0, 0, 0], ["O", "8e", 0.1486, 0.1486, 0.1486]]}}, "values": {"volume_Å3_per_atom": 13.34, "density_g_per_cm3": 6.51, "formation_energy_eV_per_atom": -1.052, "band_gap_eV": 0.07, "least_direct_gap_eV": 0.19, "magnetic_order": "none"}, "measured": ["Measured at an unlisted temperature: a = 6.026 Å (Masse et al., Zeitschrift für Kristallographie 144, 76, 1976; COD 1007043). The relaxed volume is 2.5% smaller. In the measured cell, the relaxed fractional coordinates put every atom within 0.03 Å of its measured place."], "notes_on_the_results": {"notes": ["Relaxed Ag₃PO₄: space group P-43n, 16 atoms in the primitive cell, 13.34 Å³ per atom, 6.51 g/cm³", "Neighbours: Ag has 4 O at 2.35 Å and 2 Ag at 2.99 Å [AgO₄, with angles of 94 and 151°]. P has 4 O at 1.56 Å. O has 1 P at 1.56 Å and 3 Ag at 2.35 Å.", "Formation energy: −1.052 eV per atom, from fcc Ag (space group Fm-3m), black P (space group Cmce; measured enthalpies usually start from red P or else from white P, which lies higher) and O₂ molecules.", "Magnetism: no moments. No lower state came from starting with parallel or opposed spins.", "Band gap (PBEsol): 0.07 eV, indirect, from M to Γ. The least direct gap is 0.19 eV, at Γ."]}, "run_times": {"this_calculation": ["PBEsol single point, 12 runs: from 7 s (16 atoms, 108 k-points, light settings) to 38 s (32 atoms, 54 k-points, spin-polarised, light settings) on 4 vCPUs (Intel Xeon), summing to 3.3 min.", "PBEsol single point (32 atoms, 4×4×4 k-mesh, spin-polarised, light settings): 7 s on 16 vCPUs (AMD EPYC).", "PBEsol relaxation (16 atoms, 5×5×5 k-mesh, 5 steps): 17 s on 4 vCPUs (Intel Xeon).", "PBEsol single point with band energies, 4 runs (16 atoms, 256 k-points): from 14 s (bands at 12 k-points) to 36 s (bands at 72 k-points) on 4 vCPUs (Intel Xeon), summing to 94 s.", "Together these used 23 vCPU-minutes."]}}